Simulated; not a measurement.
{"formula": "Y", "space_group": "P6_3/mmc", "property": "sound speeds, the Debye temperature, and rough estimates of the thermal conductivity", "method": {"name": "Christoffel's equation for sound, starting from the crystal as relaxed in MS2", "program": "VASP 6.6.1", "run_in": "MS2", "by_quantity": ["Debye temperature, longitudinal speed of sound, transverse speed of sound: MS2, from the elastic constants"], "in_general": "The elastic constants, from strained cells in the ground state's own method, give the speeds and the Debye temperature. Cahill's model gives the conductivity of a glass, and Slack's formula a rough one for the crystal, with no scattering calculated and the anharmonicity guessed from Poisson's ratio. In our test on 51 measured crystals, with r²SCAN's elastic constants, Slack's was typically off by a factor of 2.6, either way. The ground state's own program gives the stresses. Our own scripts fit the elastic constants to them, and apply the published formulas.", "caveats": ["In our tests on magnetic metals, MS2's runs in VASP on one structure settled in states up to 0.17 eV per atom apart."]}, "values": {"longitudinal_sound_speed_of_a_polycrystal_in_km/s": 4.32, "shear_sound_speed_of_a_polycrystal_in_km/s": 2.61, "Debye_mean_of_the_sound_speeds_in_km/s": 2.88, "highest_sound_speed_in_any_direction_in_km/s": 4.38, "lowest_sound_speed_in_any_direction_in_km/s": 2.52, "acoustic_impedance_of_a_polycrystal_in_MRayl": 19.1, "Debye_temperature_from_the_elastic_constants_in_K": 267, "least_lattice_thermal_conductivity_at_300_K_by_Cahill's_model_in_W/(m_K)": 0.49, "lattice_thermal_conductivity_at_300_K_by_Slack's_formula_in_W/(m_K)": null}, "structure": {"cell": {"a": 3.639, "c": 5.808}, "sites": [["Y", "2c", "1/3", "2/3", 0.25]], "relaxed_in": "MS2", "starting_structure": "a measured one from the Crystallography Open Database"}, "notes_on_the_results": {"notes": ["Sound, from the elastic constants by VASP's MS2: in a polycrystal 4.32 km/s lengthwise and 2.61 in shear, from a bulk modulus of 42.4 GPa, a shear modulus of 30.1 GPa and a density of 4.43 g/cm³. Its acoustic impedance is 19.1 MRayl.", "The three waves' speeds in km/s are 4.38, 2.61 and 2.52 along a; 4.31, 2.61 and 2.61 along c. Over all directions they range from 2.52 to 4.38.", "Debye temperature: 267 K, from a mean speed of 2.88 km/s, which is over the single crystal's directions and weights the slowest waves most.", "Cahill's model gives 0.49 W/(m K) at 300 K for the conductivity that its lattice would have as a glass, which is roughly the least that it could have.", "In MS2 it is a metal, whose electrons carry and scatter heat, so Slack's estimate is left out."]}, "run_times": {"this_calculation": ["The learned potential PET-OMat, finite-difference Hessian to precondition DFT's relaxation, 5 runs (2 atoms): 1 to 8 s each on 4 vCPUs (Intel Xeon), summing to 18 s.", "VASP, MS2 relaxation in a fixed cell for the elastic constants, 3 runs (2 atoms, 6,776 k-points, spin-polarised, 1 step): 4.8 to 15 min each on 16 vCPUs (AMD EPYC), summing to 26 min.", "VASP, MS2 relaxation in a fixed cell for the elastic constants, 2 runs (2 atoms, 6,776 k-points, spin-polarised, 3 steps): 2.4 to 2.8 h each on 32 vCPUs (AMD EPYC).", "Together these used 173 vCPU-hours."]}}